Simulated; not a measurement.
{"formula": "Zr7Ir2Te2", "space_group": "Imm2", "property": "plasma frequency and Fermi velocity", "method": {"name": "r²SCAN", "program": "The DFT code and BoltzTraP2 26.3.1", "known_error": "In our tests on 28 metals, its plasma frequencies missed the measured ones by 13% in the median and were mostly too high, most of all in the magnets Fe and FeSn, at 1.7 and 2.6 times the measured."}, "notes": ["BoltzTraP2 interpolated the bands from 405 irreducible k-points. The sums over the Fermi surface are at 300 K, without spin–orbit coupling. The plasma frequency is Drude's, unscreened. All electrons are taken to have one mean free path λ, which isn't calculated. Correlations that make electrons heavier are left out."], "values": {"plasma_frequency_eV": 2.92, "rms_fermi_velocity_1e5_m_per_s": 2.84, "resistivity_times_mean_free_path_1e-16_ohm_m2": 17.1, "lowest_plasma_frequency_eV": 1.72, "highest_plasma_frequency_eV": 4.39, "resistivity_times_mean_free_path_along_best_axis_1e-16_ohm_m2": 7.93, "resistivity_times_mean_free_path_along_worst_axis_1e-16_ohm_m2": 44.0}, "structure": {"cell": {"a": 3.666, "b": 14.723, "c": 9.055}, "sites": [["Zr", "2a", 0, 0, 0], ["Zr", "4d", 0, 0.1323, 0.4259], ["Zr", "4d", 0, 0.3193, 0.6338], ["Zr", "4d", 0, 0.3495, 0.2645], ["Ir", "4d", 0, 0.2365, 0.9402], ["Te", "2a", 0, 0, 0.6724], ["Te", "2b", 0, 0.5, 0.7683]], "relaxed_in": "r²SCAN", "starting_structure": "a calculated one, made by putting other elements into a structure from the Materials Project or the Crystallography Open Database and relaxing it with the learned potential PET-OMat"}, "ground_state": {"method": "r²SCAN", "program": "dft", "energy_above_hull_meV_per_atom": 35, "magnetic_order": "none"}, "notes_on_the_results": {"notes": ["The plasma frequency is 4.39 eV along a, 1.86 along c and 1.72 along b, with a root mean square of 2.92. On their own k-mesh, these sums have 0.90 states per eV and atom at the Fermi level.", "The resistivity times λ is 7.93 × 10⁻¹⁶ Ω m² along a, 37.4 along c and 44.0 along b, with a harmonic mean of 17.1."]}, "run_times": {"this_property": ["r²SCAN single point with band energies, 5 runs (11 atoms, 216 k-points): from 16 s (bands at 66 k-points) to 42 s (bands at 320 k-points) on 16 vCPUs (AMD EPYC), summing to 2.5 min.", "BoltzTraP2, band interpolation and Boltzmann transport, 3 runs (11 atoms, 8 bands): from 3 s (66 irreducible k-points) to 4 s (405 irreducible k-points) on 4 vCPUs (Intel Xeon), summing to 10 s.", "Together these used 40 vCPU-minutes."]}}